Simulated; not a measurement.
{"material": "amorphous SiO₂/largely crystalline HfO₂ with an oxide layer of 75% Na and 25% Ga", "family": "dipole layers between amorphous silica and largely crystalline hafnia", "design": {"dopant": "Ga", "codopant": "Na", "share": 75}, "added_cations_1e14_per_cm2": {"Ga": 1.81, "Na": 5.44}, "method": "Learned potentials made this structure. NEP89 quenched the two films, and PET-MAD relaxed them, and then, with every mass set to 25 u, melted the middle of the stack at 5000 K, held it at 3200 K for 4.5 ps, cooled it to 1400 K in 9 ps and then to 100 K, and relaxed it. r²SCAN at 500 eV (PAW, Γ point, dipole correction) then relaxed it for up to 12 steps, towards 0.12 eV/Å. Atoms tagged 0 stayed where the potentials put them, and those tagged 2 moved as one body. The undoped stacks' and crystalline oxides' values were calculated beforehand in the DFT code, with the same PAW files. A threshold shift is the vacuum step of a blank, which is the same stack with a layer of HfO₂, less this stack's.", "check_against_measurements": "This method missed its check: for six elements, differences between mean shifts were 0.32 V off, where 0.25 was allowed and predicting no change gives 0.44. That supports a large change's direction, and not its size. The other quantities are unchecked. No measured shift was compared for Ga. No measured shift was compared for Na.", "limits": "There is no silicon channel, gate metal or fixed charge, and the layer was put at the interface by hand. The potentials have no explicit long-range electrostatics. PET-MAD's energies favour large dipoles more than r²SCAN's do, so it probably exaggerates differences between layers. The slab's free faces can set its gap. The melt's height is fixed by an assumed volume for each oxide, which the added thickness mostly repeats.", "note": "This is one small glass. Its step scatters from glass to glass by 0.6 to 1.2 V, depending on the layer, so only the mean of many is a prediction. A state's shares are as the DFT code divides it among the atoms, and another division would give other shares.", "zero_of_the_shifts": "The blank only adds HfO₂ to HfO₂, which should shift nothing, yet its vacuum step lies 0.26 ± 0.05 V from that of the stack with no layer, for an unknown cause. So the zero of these shifts is unsure by about that much, and those from the blank were mostly more negative than the measured ones.", "threshold_shift_of_all_cells_V": {"mean": -1.174, "standard_error": 0.081, "cells": 125, "mean_from_the_stack_with_no_layer": -0.91}, "r2SCAN": {"vacuum_step_hafnia_less_silica_eV": 1.361, "slab_gap_eV": 3.668, "highest_filled_state_shares": {"Si": 0.0, "O": 0.95, "Hf": 0.04, "Na": 0.0, "Ga": 0.0}, "lowest_empty_state_shares": {"Si": 0.17, "O": 0.63, "Hf": 0.05, "Na": 0.08, "Ga": 0.07}, "threshold_shift_V": -1.757, "largest_force_left_eV_per_angstrom": 0.112, "dopants": {"Ga": {"effective_coordination_number": 3.83, "oxygen_bond_angstrom": 1.854, "share_of_its_oxygens_on_Si": 0.38, "share_of_its_oxygens_on_Hf": 0.75}, "Na": {"effective_coordination_number": 4.28, "oxygen_bond_angstrom": 2.369, "share_of_its_oxygens_on_Si": 0.73, "share_of_its_oxygens_on_Hf": 0.55}}, "Si_O_Si_bridges": 42, "oxygens_on_one_Si": 12, "O_O_bonds": 0}, "structure_from_the_learned_potentials": {"cell_angstrom": [10.5, 10.5, 29.0], "elements": "Si O O Si Si Si Si O O Si Si O Si O O O O O O Si O O Si O O O O Si O Si O Si O O O O O O Si O O O Si O Si O Si Si O Si O Si Si O O Si O O O O O O O Si O Si O O O O O O O O O O Hf O O O O O O Hf Hf O Hf Hf Hf Hf O Hf O O Hf Hf Hf O O O O O O Hf Hf O O O O O O O Hf O O Hf O O O O O Hf O Hf O O O O O O O Hf O Hf O Hf Hf O O O Hf O Hf Hf Na O O Na O Na O O Na Na Ga Ga O Na", "tags": "11100111110010101000110110011010100010101011100001110010100110110111010111121121121111111211121121112122112111212211122121112212122112112111221111111111111111", "positions_angstrom": [[8.376, 0.906, 13.386], [4.199, 4.157, 10.637], [3.217, 8.542, 12.352], [3.596, 3.694, 6.49], [5.059, 10.08, 8.309], [8.79, 4.685, 11.614], [2.598, 2.694, 15.647], [9.163, 0.33, 12.028], [0.83, 6.064, 14.041], [1.831, 9.426, 12.296], [6.963, 6.134, 8.077], [6.933, 4.547, 8.367], [9.672, 9.7, 10.976], [4.485, 0.013, 5.099], [4.345, 6.3, 11.935], [4.47, 0.942, 7.613], [2.144, 0.146, 11.267], [0.477, 1.61, 7.756], [4.698, 9.013, 7.162], [1.615, 8.083, 6.948], [3.268, 5.493, 14.998], [10.315, 5.965, 9.177], [4.222, 6.594, 6.442], [10.38, 4.536, 11.205], [7.989, 3.695, 10.616], [10.227, 4.294, 7.099], [6.672, 10.283, 8.476], [4.646, 7.737, 12.613], [2.584, 4.503, 12.645], [5.058, 1.201, 6.096], [0.517, 8.008, 16.413], [3.952, 9.093, 5.698], [9.982, 10.442, 9.585], [4.401, 7.62, 5.162], [2.312, 8.982, 5.739], [0.42, 6.954, 6.876], [1.262, 9.936, 13.699], [8.428, 6.353, 7.374], [4.288, 3.061, 9.453], [5.656, 6.439, 7.185], [0.446, 8.808, 11.542], [4.059, 3.789, 8.037], [3.646, 0.574, 10.774], [3.296, 1.858, 9.819], [7.219, 3.256, 9.272], [4.502, 2.638, 5.645], [7.608, 0.792, 7.577], [0.862, 3.185, 7.574], [8.03, 2.126, 8.448], [7.297, 7.492, 10.877], [2.039, 1.225, 15.864], [0.821, 4.977, 9.966], [9.959, 5.845, 7.615], [2.048, 3.235, 6.473], [8.401, 8.69, 10.817], [10.395, 0.1, 8.01], [6.809, 7.066, 9.401], [1.39, 3.783, 9.0], [3.802, 5.15, 5.841], [4.352, 9.934, 9.75], [4.594, 0.844, 11.989], [8.996, 0.065, 7.148], [1.581, 3.486, 14.646], [3.301, 5.234, 11.407], [0.916, 9.347, 7.749], [1.996, 4.973, 14.099], [5.822, 2.522, 9.632], [6.052, 8.119, 11.756], [6.688, 1.162, 6.261], [2.104, 5.812, 10.482], [2.917, 7.122, 7.357], [8.14, 6.216, 11.475], [3.852, 10.179, 19.748], [1.595, 3.477, 19.347], [9.341, 10.114, 19.187], [6.793, 0.223, 23.901], [8.828, 4.55, 17.781], [7.266, 2.018, 13.04], [8.723, 6.0, 22.261], [10.412, 5.373, 19.002], [8.129, 2.674, 16.631], [9.987, 3.959, 21.519], [7.149, 5.049, 18.629], [8.024, 3.338, 14.663], [2.856, 8.468, 18.776], [5.307, 5.772, 16.658], [1.348, 9.795, 15.785], [5.609, 6.286, 19.026], [0.255, 2.338, 20.474], [5.321, 5.8, 22.77], [9.151, 7.579, 20.105], [5.676, 2.139, 20.903], [2.736, 3.301, 17.142], [3.633, 9.391, 22.729], [9.85, 8.421, 18.136], [10.369, 5.914, 20.954], [7.66, 7.578, 21.555], [4.066, 2.339, 19.719], [6.226, 4.196, 14.361], [4.114, 2.748, 15.06], [6.705, 4.801, 23.744], [4.765, 8.122, 17.799], [0.425, 7.501, 22.025], [5.553, 9.842, 22.71], [5.854, 9.931, 18.722], [6.5, 8.217, 19.726], [7.467, 2.666, 21.811], [6.207, 6.056, 20.985], [6.789, 1.299, 18.947], [3.587, 7.601, 20.394], [2.045, 2.463, 21.645], [0.93, 8.2, 19.372], [2.797, 0.535, 21.473], [6.119, 7.87, 22.881], [1.997, 9.992, 17.705], [9.972, 6.453, 15.636], [3.888, 5.152, 19.168], [6.438, 0.255, 21.093], [4.679, 4.087, 21.747], [7.58, 10.228, 14.156], [3.566, 6.531, 23.273], [3.022, 4.051, 20.736], [4.591, 0.498, 17.455], [8.469, 1.097, 17.924], [8.602, 9.257, 22.172], [9.946, 0.791, 21.616], [8.912, 6.846, 17.392], [8.958, 2.387, 23.85], [2.574, 6.81, 17.482], [1.894, 5.626, 21.238], [4.513, 1.277, 22.297], [1.758, 4.986, 18.032], [9.46, 2.646, 18.854], [8.235, 0.916, 22.731], [3.097, 8.934, 15.474], [10.236, 9.302, 20.977], [8.359, 4.043, 22.946], [8.489, 5.018, 15.739], [1.54, 0.87, 19.77], [7.234, 9.834, 17.122], [2.516, 7.659, 22.028], [1.512, 9.59, 21.777], [2.988, 1.26, 18.289], [3.974, 7.272, 16.031], [9.905, 7.193, 12.701], [0.393, 4.878, 16.621], [9.71, 10.15, 16.551], [5.17, 2.799, 12.846], [8.822, 4.458, 13.168], [6.567, 0.234, 11.232], [9.418, 1.746, 14.278], [8.738, 7.789, 14.694], [6.935, 6.386, 14.647], [4.952, 0.218, 15.23], [4.88, 4.393, 15.534], [8.273, 9.35, 15.592], [5.039, 7.617, 14.16], [0.85, 1.825, 13.153]]}, "structure_after_r2SCAN": {"cell_angstrom": [10.5, 10.5, 29.0], "elements": "Si O O Si Si Si Si O O Si Si O Si O O O O O O Si O O Si O O O O Si O Si O Si O O O O O O Si O O O Si O Si O Si Si O Si O Si Si O O Si O O O O O O O Si O Si O O O O O O O O O O Hf O O O O O O Hf Hf O Hf Hf Hf Hf O Hf O O Hf Hf Hf O O O O O O Hf Hf O O O O O O O Hf O O Hf O O O O O Hf O Hf O O O O O O O Hf O Hf O Hf Hf O O O Hf O Hf Hf Na O O Na O Na O O Na Na Ga Ga O Na", "tags": "11100111110010101000110110011010100010101011100001110010100110110111010111121121121111111211121121112122112111212211122121112212122112112111221111111111111111", "positions_angstrom": [[8.726, 0.613, 13.441], [4.217, 4.124, 10.569], [3.404, 8.379, 12.374], [3.596, 3.694, 6.49], [5.059, 10.08, 8.309], [8.829, 4.57, 11.676], [2.785, 2.236, 15.565], [9.542, 0.181, 12.056], [1.013, 5.76, 14.139], [1.949, 9.146, 12.293], [6.963, 6.134, 8.077], [6.933, 4.547, 8.367], [9.848, 9.556, 10.938], [4.485, 0.013, 5.099], [4.45, 6.121, 11.987], [4.47, 0.942, 7.613], [2.277, 0.028, 11.472], [0.477, 1.61, 7.756], [4.698, 9.013, 7.162], [1.615, 8.083, 6.948], [3.478, 5.14, 15.054], [10.36, 5.961, 9.17], [4.222, 6.594, 6.442], [10.39, 4.459, 11.184], [7.949, 3.667, 10.643], [10.227, 4.294, 7.099], [6.672, 10.283, 8.476], [4.792, 7.523, 12.696], [2.692, 4.305, 12.652], [5.058, 1.201, 6.096], [0.681, 7.655, 16.583], [3.952, 9.093, 5.698], [10.013, 10.384, 9.569], [4.401, 7.62, 5.162], [2.312, 8.982, 5.739], [0.42, 6.954, 6.876], [1.215, 9.311, 13.702], [8.428, 6.353, 7.374], [4.278, 2.997, 9.437], [5.656, 6.439, 7.185], [0.643, 8.605, 11.335], [4.059, 3.789, 8.037], [3.718, 0.502, 10.819], [3.305, 1.789, 9.872], [7.206, 3.246, 9.279], [4.502, 2.638, 5.645], [7.608, 0.792, 7.577], [0.862, 3.185, 7.574], [8.03, 2.126, 8.448], [7.425, 7.387, 10.929], [2.307, 0.743, 15.314], [0.84, 4.965, 9.993], [9.959, 5.845, 7.615], [2.048, 3.235, 6.473], [8.51, 8.606, 10.864], [10.395, 0.1, 8.01], [6.895, 7.01, 9.444], [1.39, 3.783, 9.0], [3.802, 5.15, 5.841], [4.317, 9.876, 9.722], [4.74, 0.781, 11.964], [8.996, 0.065, 7.148], [1.794, 3.16, 14.649], [3.344, 5.124, 11.442], [0.916, 9.347, 7.749], [2.182, 4.666, 14.162], [5.814, 2.487, 9.567], [6.167, 7.972, 11.815], [6.688, 1.162, 6.261], [2.127, 5.76, 10.567], [2.917, 7.122, 7.357], [8.242, 6.131, 11.576], [4.12, 9.718, 19.81], [1.95, 2.891, 19.405], [9.513, 9.676, 19.303], [7.097, -0.287, 24.009], [9.098, 4.102, 17.886], [7.496, 1.62, 13.176], [9.027, 5.49, 22.368], [10.767, 4.846, 19.135], [8.368, 2.28, 16.739], [10.291, 3.449, 21.627], [7.404, 4.572, 18.73], [8.261, 2.998, 14.773], [3.046, 8.11, 18.834], [5.503, 5.404, 16.765], [1.486, 9.427, 15.833], [5.87, 5.811, 19.116], [0.549, 1.834, 20.588], [5.625, 5.29, 22.878], [9.437, 7.076, 20.218], [6.001, 1.627, 21.02], [2.794, 2.651, 17.134], [3.938, 8.881, 22.836], [9.982, 7.982, 18.259], [10.675, 5.4, 21.082], [7.964, 7.068, 21.662], [4.377, 1.864, 19.874], [6.465, 3.856, 14.501], [4.329, 2.424, 15.1], [7.01, 4.291, 23.852], [4.904, 7.864, 17.776], [0.73, 6.99, 22.132], [5.857, 9.332, 22.818], [6.057, 9.5, 18.735], [6.719, 7.708, 19.669], [7.771, 2.156, 21.919], [6.46, 5.592, 21.061], [7.024, 0.854, 19.06], [3.753, 7.142, 20.404], [2.349, 1.953, 21.753], [1.121, 7.891, 19.399], [3.102, 0.024, 21.581], [6.423, 7.36, 22.988], [2.279, 9.743, 17.652], [10.234, 6.058, 15.781], [4.116, 4.641, 19.218], [6.743, -0.255, 21.201], [4.983, 3.576, 21.855], [8.067, 9.772, 14.048], [3.871, 6.021, 23.38], [3.325, 3.54, 20.854], [4.828, 0.206, 17.54], [8.712, 0.688, 18.037], [8.906, 8.747, 22.28], [10.25, 0.281, 21.724], [9.198, 6.294, 17.586], [9.262, 1.877, 23.958], [2.791, 6.392, 17.591], [2.198, 5.116, 21.346], [4.818, 0.767, 22.405], [2.05, 4.495, 18.138], [9.743, 2.18, 18.968], [8.54, 0.405, 22.839], [3.159, 8.455, 15.461], [10.541, 8.824, 21.082], [8.664, 3.532, 23.053], [8.781, 4.608, 15.843], [1.809, 0.334, 19.903], [7.462, 9.416, 17.171], [2.821, 7.148, 22.136], [1.816, 9.08, 21.884], [3.242, 0.93, 18.467], [4.144, 6.91, 16.12], [10.091, 7.241, 12.946], [0.704, 4.49, 16.707], [9.914, 9.85, 16.61], [5.471, 2.595, 12.912], [8.864, 4.2, 13.196], [6.65, -0.197, 11.838], [9.709, 1.486, 14.356], [8.93, 7.377, 14.924], [7.146, 6.03, 14.794], [4.707, -0.142, 15.337], [5.087, 4.033, 15.627], [8.499, 9.015, 15.65], [5.232, 7.352, 14.223], [1.136, 1.41, 13.232]]}, "run_times": ["melt and quench of 2 cells with the learned potential PET-MAD, 64 runs (158 atoms): 2,685 to 6,241 s each on 4 vCPUs (AMD EPYC, Intel Xeon).", "r²SCAN relaxation, 125 runs (158 atoms): 138 to 780 s each on 16 vCPUs (AMD EPYC, Intel Xeon).", "HSE06 single point, 4 runs (158 atoms): 514 to 1,085 s each on 16 vCPUs (AMD EPYC, Intel Xeon)."]}